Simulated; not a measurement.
{"formula": "Ca2CuSn3", "space_group": "Pmm2", "property": "Bader charges", "method": {"name": "r²SCAN, with Bader's analysis of the density", "program": "our DFT code", "known_error": "In our tests on over 100 crystals, our DFT code's and VASP's mean charges of an element differed by 0.01 e in the median, and by about 0.3 e at most, in perchlorates, where our DFT code's match a calculation with all the electrons."}, "notes": ["Sites are numbered by element in the order of the structure's list, and are given only where an element's atoms differ by 0.05 e or more.", "A Bader charge is not an oxidation state: in a salt it's usually smaller, and in an alloy it also counts how the atoms share the space.", "Our own script averages the atoms' charges, and gives any maximum of the density on a bond between two like atoms of a non-metal or metalloid to those atoms.", "Electrons between the atoms, as in an electride, count as an atom's unless the density has a maximum there.", "The values leave out spin–orbit coupling."], "structure": {"cell": {"a": 4.518, "b": 4.553, "c": 7.895}, "sites": [["Ca", "1a", 0, 0, 0], ["Ca", "1b", 0, 0.5, 0.4799], ["Cu", "1c", 0.5, 0, 0.2998], ["Sn", "1c", 0.5, 0, 0.6153], ["Sn", "1d", 0.5, 0.5, 0.1769], ["Sn", "1d", 0.5, 0.5, 0.8232]], "relaxed_in": "r²SCAN", "starting_structure": "a calculated one from the Alexandria database"}, "values": {"mean_charges_e": {"Ca": 1.42, "Cu": -0.53, "Sn": -0.77}, "charges_of_unlike_sites_e": {"Sn1": -0.72, "Sn2": -0.79, "Sn3": -0.8}, "mean_basin_volumes_Å3": {"Ca": 16.0, "Cu": 22.6, "Sn": 36.0}}, "ground_state": {"method": "r²SCAN", "program": "our DFT code", "energy_above_hull_meV_per_atom": 81, "magnetic_order": "none"}, "run_times": {"this_property": ["Our DFT code, r²SCAN single point with Bader charges (6 atoms, 540 k-points): 24 s on 4 vCPUs (Intel Xeon)."]}}